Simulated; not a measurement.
{"material": "amorphous SiO₂/largely crystalline HfO₂ with an oxide layer of Po, at 3.6×10¹⁴ cations/cm²", "family": "thinner and thicker dipole layers between amorphous silica and largely crystalline hafnia", "design": {"dopant": "Po", "codopant": null, "share": 50, "cations": 4}, "added_cations_1e14_per_cm2": {"Po": 3.63}, "method": "Learned potentials made this structure. NEP89 quenched the two films, and PET-MAD relaxed them, and then, with every mass set to 25 u, melted the middle of the stack at 5000 K, held it at 3200 K for 4.5 ps, cooled it to 1400 K in 9 ps and then to 100 K, and relaxed it. r²SCAN at 500 eV (PAW, Γ point, dipole correction) then relaxed it for up to 12 steps, towards 0.12 eV/Å. Atoms tagged 0 stayed where the potentials put them, and those tagged 2 moved as one body. The undoped stacks' and crystalline oxides' values were calculated beforehand in the DFT code, with the same PAW files. A threshold shift is the vacuum step of a blank, which is the same stack with a layer of HfO₂, less this stack's. The blank's layer has as many cations as this one. What HSE06 adds to the blank is taken from a blank with eight. No cell was tested for whether bonds still join the silica to the hafnia.", "check_against_measurements": "At this dose the method failed its check. With La, Al and Y, mean shifts from the blank were 0.165 V off, where predicting no shift gives 0.166, though the three came out in the measured order. From the stack with no layer, which wasn't the check's zero, they were 0.05 V off. The measured values were interpolated or scaled from other doses, and the other elements and quantities are unchecked at this one. No measured shift was compared for Po.", "limits": "There is no silicon channel, gate metal or fixed charge, and the layer was put at the interface by hand. The potentials have no explicit long-range electrostatics. PET-MAD's energies favour large dipoles more than r²SCAN's do, so it probably exaggerates differences between layers. The slab's free faces can set its gap. The melt's height is fixed by an assumed volume for each oxide, which the added thickness mostly repeats.", "note": "This is one small glass. Its step scatters from glass to glass by 0.6 to 1.2 V, depending on the layer, so only the mean of many is a prediction. A state's shares are as the DFT code divides it among the atoms, and another division would give other shares.", "zero_of_the_shifts": "The blank only adds HfO₂ to HfO₂, which should shift nothing, yet its vacuum step lies 0.21 ± 0.05 V from that of the stack with no layer, for an unknown cause. So the zero of these shifts is unsure by about that much, and those from the blank were mostly more negative than the measured ones.", "threshold_shift_of_all_cells_V": {"mean": -0.795, "standard_error": 0.072, "cells": 125, "mean_from_the_stack_with_no_layer": -0.567}, "r2SCAN": {"vacuum_step_hafnia_less_silica_eV": -0.404, "slab_gap_eV": 3.461, "highest_filled_state_shares": {"Si": 0.0, "O": 0.95, "Hf": 0.04, "Po": 0.0}, "lowest_empty_state_shares": {"Si": 0.03, "O": 0.49, "Hf": 0.04, "Po": 0.44}, "threshold_shift_V": -0.856, "largest_force_left_eV_per_angstrom": 0.061, "dopants": {"Po": {"effective_coordination_number": 3.33, "oxygen_bond_angstrom": 2.061, "share_of_its_oxygens_on_Si": 0.5, "share_of_its_oxygens_on_Hf": 0.57}}, "Si_O_Si_bridges": 43, "oxygens_on_one_Si": 10, "O_O_bonds": 0}, "structure_from_the_learned_potentials": {"cell_angstrom": [10.5, 10.5, 28.0], "elements": "Si O Si O O O O O O Si O O O O Si Si O Si O Si O O O O Si O Si Si O O Si O O Si Si Si O O O Si O Si O O O Si Si Si Si O O O O O O O O O O O Si Si O O Si O O Si O O O O O O O Hf Hf O O Hf O O O Hf O O Hf O Hf O O Hf O Hf O O Hf Hf O O Hf O O Hf O O O O Hf Hf Hf O O O O O Hf O Hf O O O O O O O O Hf Hf O O O Hf Hf Hf O O O O O O Hf Hf O O O O O Po O Po O Po O Po O", "tags": "000101000011010100011110011110011111011001010010000110010001110111100011112121111121212121212111112212112121222211122122222112111221221212221222111111111111", "positions_angstrom": [[9.522, 5.212, 6.585], [1.116, 10.161, 7.796], [8.882, 2.516, 6.578], [2.227, 9.44, 14.439], [2.77, 6.05, 5.753], [1.198, 2.522, 12.115], [8.828, 3.955, 5.801], [6.67, 3.954, 9.151], [2.35, 8.626, 5.871], [1.227, 9.735, 6.206], [8.311, 1.505, 15.547], [6.308, 7.298, 12.31], [7.623, 1.512, 6.311], [4.18, 8.387, 10.101], [9.323, 7.994, 6.525], [3.421, 4.456, 9.323], [2.025, 3.406, 5.49], [4.542, 7.228, 9.036], [2.175, 1.933, 7.541], [1.797, 4.01, 11.898], [1.16, 2.503, 14.7], [0.137, 1.202, 9.406], [3.066, 4.218, 12.916], [5.944, 7.46, 8.217], [6.15, 8.318, 6.837], [2.899, 0.362, 9.666], [6.091, 10.238, 14.355], [9.548, 7.848, 9.611], [2.176, 4.333, 10.341], [8.635, 5.38, 7.953], [1.447, 2.0, 6.084], [6.264, 2.298, 11.076], [8.181, 0.63, 10.778], [6.692, 0.771, 11.441], [7.851, 7.453, 11.922], [9.814, 5.483, 11.27], [1.71, 0.561, 5.363], [4.258, 3.115, 9.602], [5.434, 10.441, 10.798], [3.375, 7.465, 6.321], [9.518, 6.581, 5.742], [0.208, 2.145, 13.403], [7.717, 8.217, 6.417], [4.35, 5.761, 9.694], [3.365, 7.484, 7.946], [2.111, 4.739, 6.466], [3.426, 8.927, 13.43], [8.258, 4.146, 8.928], [6.875, 0.624, 7.477], [3.033, 4.495, 7.762], [9.944, 7.774, 8.031], [4.941, 9.186, 13.892], [10.429, 0.606, 17.085], [5.924, 9.937, 6.93], [8.842, 2.826, 8.176], [9.943, 9.362, 10.028], [4.935, 7.755, 5.866], [0.576, 4.932, 6.965], [10.242, 9.147, 5.836], [10.431, 6.712, 10.364], [9.238, 0.261, 9.569], [5.791, 2.681, 9.578], [5.98, 1.523, 8.47], [8.047, 7.659, 10.278], [3.899, 9.904, 10.6], [9.094, 4.377, 10.308], [6.704, 0.537, 13.048], [1.67, 0.915, 8.693], [10.326, 1.927, 6.206], [8.086, 10.448, 8.323], [0.548, 5.011, 12.197], [10.171, 9.281, 15.392], [6.657, 0.639, 17.371], [3.33, 7.323, 13.127], [1.437, 4.578, 22.633], [1.547, 9.946, 16.463], [8.442, 6.024, 21.102], [8.538, 0.946, 18.902], [3.148, 5.943, 17.016], [10.224, 7.344, 18.471], [5.12, 5.931, 15.044], [1.44, 1.213, 19.09], [6.685, 2.188, 20.627], [8.469, 10.395, 16.687], [1.43, 2.135, 22.57], [8.397, 4.778, 15.174], [3.186, 3.431, 22.209], [1.47, 6.404, 19.061], [6.687, 3.438, 22.213], [6.684, 3.539, 16.7], [4.94, 9.829, 22.629], [3.13, 2.283, 18.506], [10.184, 7.43, 20.612], [3.157, 7.396, 18.343], [8.372, 3.456, 18.676], [1.109, 8.67, 17.912], [7.704, 3.083, 14.604], [4.777, 10.349, 17.221], [6.69, 10.158, 20.816], [8.443, 9.836, 22.627], [6.685, 2.344, 18.439], [3.19, 4.902, 20.817], [1.644, 3.572, 17.992], [6.813, 7.533, 18.518], [10.186, 10.157, 20.805], [5.155, 0.801, 15.233], [3.185, 2.181, 20.621], [8.481, 6.204, 18.998], [4.94, 0.772, 21.107], [10.19, 8.684, 22.195], [1.438, 0.769, 21.094], [10.179, 2.184, 20.615], [5.31, 8.784, 18.344], [7.119, 9.522, 15.34], [8.496, 8.591, 17.917], [8.438, 2.142, 22.579], [4.94, 6.02, 21.106], [2.979, 0.932, 16.947], [3.191, 8.683, 22.199], [6.7, 7.436, 20.62], [3.194, 7.429, 20.617], [3.192, 10.154, 20.809], [4.934, 4.581, 22.637], [10.235, 5.967, 16.997], [3.324, 8.89, 16.875], [1.439, 7.388, 22.565], [4.834, 3.495, 18.442], [10.158, 2.108, 18.455], [8.384, 4.86, 17.17], [8.45, 7.392, 22.578], [6.689, 4.908, 20.823], [8.536, 8.69, 12.748], [8.438, 0.776, 21.101], [1.439, 6.015, 21.098], [4.983, 5.018, 17.001], [4.933, 2.138, 22.583], [4.761, 0.973, 18.947], [4.945, 7.388, 22.575], [8.439, 4.586, 22.634], [10.189, 4.902, 20.813], [4.905, 6.266, 18.896], [6.695, 8.686, 22.205], [10.185, 3.432, 22.205], [1.441, 9.829, 22.62], [9.965, 3.393, 16.807], [3.159, 9.789, 12.049], [9.269, 2.856, 13.324], [10.406, 0.54, 13.144], [10.489, 9.082, 13.423], [8.687, 6.089, 12.265], [3.916, 2.485, 14.273], [6.729, 6.147, 17.098], [1.142, 4.397, 16.204], [5.73, 3.326, 13.85], [4.877, 5.911, 13.121], [3.677, 3.536, 15.954]]}, "structure_after_r2SCAN": {"cell_angstrom": [10.5, 10.5, 28.0], "elements": "Si O Si O O O O O O Si O O O O Si Si O Si O Si O O O O Si O Si Si O O Si O O Si Si Si O O O Si O Si O O O Si Si Si Si O O O O O O O O O O O Si Si O O Si O O Si O O O O O O O Hf Hf O O Hf O O O Hf O O Hf O Hf O O Hf O Hf O O Hf Hf O O Hf O O Hf O O O O Hf Hf Hf O O O O O Hf O Hf O O O O O O O O Hf Hf O O O Hf Hf Hf O O O O O O Hf Hf O O O O O Po O Po O Po O Po O", "tags": "000101000011010100011110011110011111011001010010000110010001110111100011112121111121212121212111112212112121222211122122222112111221221212221222111111111111", "positions_angstrom": [[9.522, 5.212, 6.585], [1.116, 10.161, 7.796], [8.882, 2.516, 6.578], [2.101, 9.432, 14.245], [2.77, 6.05, 5.753], [1.099, 2.543, 11.885], [8.828, 3.955, 5.801], [6.67, 3.954, 9.151], [2.35, 8.626, 5.871], [1.227, 9.735, 6.206], [8.174, 1.55, 15.291], [6.207, 7.262, 12.121], [7.623, 1.512, 6.311], [4.168, 8.383, 10.089], [9.323, 7.994, 6.525], [3.407, 4.473, 9.315], [2.025, 3.406, 5.49], [4.542, 7.228, 9.036], [2.175, 1.933, 7.541], [1.711, 4.03, 11.803], [1.074, 2.604, 14.442], [0.142, 1.203, 9.386], [2.984, 4.213, 12.804], [5.944, 7.46, 8.217], [6.15, 8.318, 6.837], [2.93, 0.378, 9.602], [5.994, 10.208, 14.213], [9.536, 7.862, 9.598], [2.122, 4.414, 10.271], [8.635, 5.38, 7.953], [1.447, 2.0, 6.084], [6.25, 2.29, 11.048], [8.189, 0.661, 10.736], [6.689, 0.76, 11.359], [7.76, 7.478, 11.83], [9.76, 5.511, 11.264], [1.71, 0.561, 5.363], [4.242, 3.133, 9.616], [5.449, 10.435, 10.683], [3.375, 7.465, 6.321], [9.518, 6.581, 5.742], [0.108, 2.174, 13.188], [7.717, 8.217, 6.417], [4.355, 5.762, 9.691], [3.365, 7.484, 7.946], [2.111, 4.739, 6.466], [3.331, 8.92, 13.294], [8.258, 4.146, 8.928], [6.875, 0.624, 7.477], [3.033, 4.495, 7.762], [9.944, 7.774, 8.031], [4.854, 9.133, 13.768], [10.35, 0.75, 16.755], [5.924, 9.937, 6.93], [8.842, 2.826, 8.176], [9.94, 9.37, 10.034], [4.935, 7.755, 5.866], [0.576, 4.932, 6.965], [10.242, 9.147, 5.836], [10.405, 6.73, 10.364], [9.247, 0.269, 9.552], [5.775, 2.691, 9.562], [5.98, 1.523, 8.47], [8.019, 7.671, 10.191], [3.909, 9.917, 10.534], [9.077, 4.385, 10.305], [6.667, 0.49, 12.943], [1.67, 0.915, 8.693], [10.326, 1.927, 6.206], [8.086, 10.448, 8.323], [0.495, 5.037, 12.186], [10.053, 9.302, 15.199], [6.553, 0.735, 17.146], [3.201, 7.332, 12.936], [1.357, 4.664, 22.293], [1.452, 10.052, 16.235], [8.362, 6.109, 20.763], [8.492, 1.042, 18.545], [3.039, 6.018, 16.696], [10.14, 7.438, 18.157], [5.012, 5.95, 14.772], [1.377, 1.287, 18.735], [6.606, 2.273, 20.287], [8.384, 10.504, 16.51], [1.351, 2.22, 22.231], [8.288, 4.827, 14.84], [3.106, 3.516, 21.87], [1.375, 6.472, 18.714], [6.607, 3.523, 21.874], [6.588, 3.627, 16.381], [4.86, 9.914, 22.29], [3.05, 2.378, 18.172], [10.104, 7.516, 20.272], [3.068, 7.468, 18.047], [8.29, 3.559, 18.351], [1.005, 8.806, 17.691], [7.576, 3.118, 14.334], [4.704, 10.397, 16.962], [6.61, 10.243, 20.477], [8.363, 9.921, 22.288], [6.599, 2.459, 18.14], [3.11, 4.987, 20.478], [1.534, 3.685, 17.734], [6.741, 7.616, 18.19], [10.107, 10.242, 20.466], [5.046, 0.826, 14.987], [3.105, 2.266, 20.282], [8.41, 6.286, 18.649], [4.86, 0.857, 20.768], [10.11, 8.77, 21.856], [1.358, 0.854, 20.755], [10.099, 2.27, 20.276], [5.211, 8.841, 18.086], [6.953, 9.514, 15.272], [8.418, 8.686, 17.664], [8.358, 2.228, 22.239], [4.86, 6.105, 20.766], [2.914, 1.022, 16.595], [3.112, 8.768, 21.86], [6.62, 7.521, 20.281], [3.114, 7.514, 20.277], [3.112, 10.239, 20.469], [4.854, 4.666, 22.298], [10.17, 6.095, 16.62], [3.217, 8.969, 16.626], [1.36, 7.473, 22.226], [4.769, 3.582, 18.168], [10.11, 2.246, 18.126], [8.306, 4.954, 16.828], [8.37, 7.477, 22.238], [6.609, 4.993, 20.484], [8.396, 8.742, 12.645], [8.358, 0.861, 20.761], [1.359, 6.1, 20.759], [4.903, 5.102, 16.729], [4.853, 2.223, 22.244], [4.631, 1.051, 18.631], [4.865, 7.474, 22.236], [8.36, 4.671, 22.295], [10.109, 4.987, 20.474], [4.818, 6.33, 18.556], [6.615, 8.771, 21.866], [10.106, 3.517, 21.866], [1.361, 9.914, 22.281], [9.902, 3.524, 16.488], [3.138, 9.856, 11.954], [9.154, 2.846, 13.059], [10.386, 0.549, 12.957], [10.358, 9.11, 13.261], [8.624, 6.144, 12.216], [3.798, 2.496, 14.124], [6.648, 6.239, 16.768], [1.084, 4.551, 15.964], [5.574, 3.336, 13.622], [4.736, 5.926, 12.879], [3.578, 3.577, 15.767]]}, "run_times": ["melt and quench of 2 cells with the learned potential PET-MAD, 64 runs (156 atoms): 1,996 to 5,693 s each on 4 vCPUs (AMD EPYC, Intel Xeon).", "r²SCAN relaxation, 128 runs (156 atoms): 351 to 2,498 s each on 16 vCPUs (AMD EPYC, Intel Xeon).", "HSE06 single point, 4 runs (156 atoms): 860 to 1,402 s each on 16 vCPUs (AMD EPYC, Intel Xeon)."]}